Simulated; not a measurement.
{"formula": "Na2Al2Si3O10", "space_group": "C2", "property": "effective masses", "method": {"name": "r²SCAN without spin–orbit coupling or phonons, as the bare bands' conductivity masses, averaged over each edge's carriers at 300 K", "program": "The DFT code and BoltzTraP2 26.3.1", "known_error": "We have no test on bands as narrow as its holes', whose masses depend strongly on the functional, and whose real carriers often hop as small polarons, while in our tests the electrons' masses of 12 semiconductors were 8% off HSE06's."}, "notes": ["A carrier's mass is the harmonic mean over directions.", "The distance to the next band is the least at one k-point, among the states within 0.1 eV of the edge.", "A density-of-states mass gives the effective density of states at 300 K, and can lie under the conductivity mass where a band isn't parabolic.", "Values are capped at 50 mₑ. A heavier mass is only rough, and the interpolation's noise can make it far too light.", "The remaining notes are on the crystal's structure and ground state.", "The gap in r²SCAN is typically 20 to 30% too narrow, by our tests."], "caution": "The crystal's structure or ground state is in some doubt; see the notes after the results.", "structure": {"cell": {"a": 15.98, "b": 6.397, "c": 11.483, "beta": 133.7}, "sites": [["Na", "4c", 0.1178, 0, 0.3588], ["Na", "4c", 0.2486, 0.2854, 0.8609], ["Al", "4c", 0.0987, 0.5161, 0.2221], ["Al", "4c", 0.1312, 0.763, 0.7177], ["Si", "2a", 0, 0.9003, 0], ["Si", "2b", 0, 0.1468, 0.5], ["Si", "4c", 0.0943, 0.5193, 0.4637], ["Si", "4c", 0.1264, 0.2734, 0.0223], ["O", "4c", -0.0058, 0.7119, 0.6455], ["O", "4c", 0.0313, 0.2878, 0.4148], ["O", "4c", 0.0449, 0.4479, 0.8873], ["O", "4c", 0.0603, 1.0421, 0.9553], ["O", "4c", 0.1008, 0.7662, 0.1597], ["O", "4c", 0.1146, 1.0166, 0.645], ["O", "4c", 0.1537, 0.3272, 0.1829], ["O", "4c", 0.1585, 0.5529, 0.6486], ["O", "4c", 0.1777, 0.5093, 0.4298], ["O", "4c", 0.249, 0.2538, 0.0709]], "relaxed_in": "r²SCAN", "starting_structure": "a calculated one from the Materials Project"}, "values": {"electron_mass_mₑ": 0.48, "electron_density_of_states_mass_mₑ": 0.48, "effective_density_of_conduction_states_at_300_K_per_cm3": 8.2e+18, "conduction_bottom_at": "Γ", "distance_to_the_next_conduction_band_eV": 2.23, "hole_mass_mₑ": 34, "hole_masses_by_direction_mₑ": {"normal to the ab plane": 19, "along a": 40, "along b": "over 50"}, "hole_density_of_states_mass_mₑ": 17, "effective_density_of_valence_states_at_300_K_per_cm3": 1.8e+21, "valence_top_at": "Γ", "distance_to_the_next_valence_band_eV": 0.1}, "ground_state": {"method": "r²SCAN", "program": "dft", "energy_above_hull_meV_per_atom": 45, "magnetic_order": "none"}, "notes_on_the_results": {"notes": ["Holes, whose edge lies at Γ: 19.3 mₑ normal to the ab plane, 40.5 along a and 86 along b, with a harmonic mean of 34.1. Their density-of-states mass, with all bands and valleys, is 17.1 mₑ. At the edge's own wavevector, the next band lies 0.27 eV lower. Among the states within 0.1 eV of the edge, that vertical distance falls to about 0.10 eV.", "The remaining notes are on the crystal's structure and ground state.", "Learned potentials relaxed some other structures of this formula and put them higher, and DFT didn't calculate them, so one may still be lower."]}, "run_times": {"this_property": ["r²SCAN single point with band energies, 5 runs (34 atoms, 24 k-points): from 24 s (bands at 43 k-points) to 1.7 min (bands at 320 k-points) on 16 vCPUs (AMD EPYC), summing to 4.8 min.", "BoltzTraP2, band interpolation and Boltzmann transport (34 atoms, 7 bands, 304 irreducible k-points): 5 s on 4 vCPUs (AMD EPYC).", "Together these used 77 vCPU-minutes."]}}